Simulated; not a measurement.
{"formula": "GeVO4", "space_group": "I4_1md", "property": "band gap", "method": {"name": "HSE06, without phonons or spin–orbit coupling", "program": "dft", "known_error": "In our tests on seven magnetic oxides of Ti or V, HSE06's gap was 0.9 to 2.2 eV wider than the measured one."}, "notes": ["Whether the gap is direct is judged in the zone of the magnetic cell, which is twice as large as the crystal's primitive cell and folds its bands.", "Excitations within a partly filled d shell can absorb light far below this gap.", "The remaining notes are on the crystal's structure and ground state.", "r²SCAN+U can choose the wrong magnetic order, or give one to a crystal that really has none.", "A U can give moments to a compound with one d electron that really has none, as it does the metal SrVO₃, and VO₂, whose ions really pair."], "structure": {"cell": {"a": 6.237, "c": 5.897}, "sites": [["Ge", "4a", 0, 0, 0], ["V", "4a", 0, 0, 0.4977], ["O", "8b", 0, 0.1944, 0.2452], ["O", "8b", 0, 0.1993, 0.7611]], "relaxed_in": "r²SCAN+U (U = 1 eV on V)", "starting_structure": "a calculated one from the Alexandria database"}, "values": {"band_gap_eV": 2.84, "gap_type": "indirect", "least_direct_gap_eV": 2.88, "sizes_of_the_largest_moments_within_atomic_spheres_μB": {"V": 0.81}}, "ground_state": {"method": "r²SCAN+U", "program": "dft", "energy_above_hull_meV_per_atom": 0, "band_gap_eV": 1.5, "magnetic_order": "antiferromagnetic"}, "run_times": {"this_property": ["HSE06 single point with band energies (24 atoms, 32 k-points, bands at 2 k-points, spin-polarised): 86 s on 16 vCPUs (Intel Xeon)."]}}